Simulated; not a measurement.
{"material": "amorphous Ta₄₄Ti₃₉Ge₁₇ oxide", "family": "optical oxide films and glasses", "design": {"base": "Ta", "second": "Ti", "second_percent": 39, "third": "Ge", "third_percent": 17, "fourth": null, "fourth_percent": 0}, "nominal_atomic_percent": {"Ge": 5.28, "O": 68.94, "Ta": 13.66, "Ti": 12.11}, "method": "One cell of this glass, which learned potentials quenched from the melt and DFT then relaxed. One cell's values scatter about the glass's. Springs kept the hot anions from pairing. So fast a quench leaves more disorder than a real glass has, and the composition may really crystallise or unmix. VASP then calculated the cells in r²SCAN+rVV10 at one k-point, without spin. A cell counts as relaxed if no force is over 0.15 eV/Å. A learned potential proposes how the ions follow a strain or a field, and directions in which it slides are pinned. That can leave one cell's modulus a fifth too high. The moduli are Voigt's averages, an upper bound. Neighbours are counted within 1.32 times the cation's usual distance to its three nearest anions, and their means are over the cations. The mean bond length averages each kind of bond's median. The formation energy is from the elements' crystals and molecules, whose runs had their own cutoff and k-meshes, with no correction. The electrons' responses are plain r²SCAN's. The spectrum is of independent electrons on a finer mesh, with the empty bands raised by HSE06's shift. Tauc's line is fitted where α is 30,000 to 200,000 per cm, and no gap is given where it ends well below the cells' lowest transitions. The index is at 633 nm, from ε∞ in a finite field, with that spectrum's dispersion.", "check_against_measurements": {"summary": "Against measurements on dense films and bulk glasses of oxides and oxynitrides, this method's mean error, and its root-mean-square error in a change, were: density 1% low and 5% (45 cases); Young's modulus 18% low and 21% (29 cases); index 1% high and 3% (34 cases); dielectric constant κ 3% low and 37% (76 cases); Tauc gap 13% low and 23% (31 cases, and 1 with no value). Over amorphous materials of all sorts, they were 1% high and 2% for 50 bond lengths, and 1% high and 13% for 53 coordination numbers. No formation energy or thermal conductivity was compared.", "properties": {"density": {"bar": "met", "least_change_taken_as_resolved": "12%"}, "Young's modulus": {"bar": "missed, with an error in a change of 21% (23% among films), against a bar of 11% and 64% for predicting no change", "least_change_taken_as_resolved": "26%"}, "refractive index": {"bar": "missed, with an error in a change of 4.1% among films, against a bar of 3.5% and 19% for predicting no change", "least_change_taken_as_resolved": "7%"}, "dielectric constant κ": {"bar": "missed, with an error in a change of 37% (45% among films), against a bar of 15% and 90% for predicting no change", "least_change_taken_as_resolved": "57%"}, "Tauc gap": {"bar": "missed, with an error in a change of 23%, against a bar of 9% and 39% for predicting no change", "least_change_taken_as_resolved": "26%"}, "mean bond length": {"bar": "missed, with an error in a change of 2.7% among films, against a bar of 2% and 22% for predicting no change", "least_change_taken_as_resolved": "4%"}, "mean coordination number": {"bar": "missed, with an error in a change of 13% (15% among films), against a bar of 10% and 69% for predicting no change", "least_change_taken_as_resolved": "17%"}}}, "atoms_in_the_cell": {"Ge": 5, "O": 69, "Ta": 14, "Ti": 12}, "density_g_per_cm3": 5.809, "youngs_modulus_gpa": 79.061, "mean_coordination": 5.419, "mean_bond_length_angstrom": 1.923, "formation_energy_ev_per_atom": -2.899, "static_dielectric_constant": 17.672, "refractive_index": 2.13, "tauc_gap_ev": 4.331, "bulk_modulus_gpa": 65.199, "shear_modulus_gpa": 30.457, "electronic_dielectric_constant": 4.336, "hse06_gap_between_levels_at_gamma_ev": 4.496, "failures": [], "structure_from_the_learned_potential": {"cubic_cell_side_angstrom": 10.965, "positions_angstrom": {"Ge": [[6.742, 2.765, 0.678], [5.043, 0.144, 3.731], [5.292, 2.046, 5.964], [6.501, 10.872, 7.781], [9.411, 4.464, 5.769]], "O": [[10.114, 0.601, 0.631], [4.547, 5.515, 2.5], [2.036, 2.661, 4.762], [0.086, 3.746, 2.059], [6.795, 9.353, 10.921], [2.101, 6.332, 1.372], [10.916, 8.966, 7.656], [0.105, 7.669, 2.297], [8.899, 3.95, 4.185], [8.227, 1.794, 5.563], [5.061, 0.377, 8.655], [9.716, 3.191, 7.009], [5.996, 0.399, 6.154], [6.807, 10.869, 3.535], [3.346, 5.241, 10.579], [4.15, 3.098, 8.977], [1.621, 4.816, 3.643], [9.06, 1.22, 2.981], [4.977, 2.703, 0.449], [10.879, 0.731, 6.281], [2.369, 8.12, 3.596], [6.87, 3.805, 10.207], [1.373, 3.074, 6.939], [8.78, 10.424, 6.182], [5.247, 1.98, 4.196], [10.35, 1.603, 9.022], [9.858, 9.998, 3.935], [10.932, 5.639, 0.441], [1.612, 1.713, 1.202], [2.463, 7.118, 8.839], [4.382, 0.379, 2.109], [7.858, 6.812, 9.6], [7.817, 0.952, 8.254], [10.512, 6.959, 9.474], [3.229, 0.674, 10.484], [9.287, 9.61, 9.942], [9.599, 4.189, 9.418], [1.173, 8.152, 10.855], [2.731, 5.727, 6.694], [3.698, 1.92, 6.661], [7.793, 7.075, 3.155], [2.199, 0.378, 7.628], [6.461, 4.927, 4.27], [0.687, 1.197, 3.595], [5.265, 5.406, 8.214], [1.333, 9.996, 5.352], [8.458, 5.284, 1.105], [4.923, 7.916, 8.922], [3.948, 4.317, 4.921], [1.65, 2.337, 9.457], [3.757, 8.229, 1.148], [1.097, 4.835, 9.059], [9.868, 5.944, 3.272], [4.756, 9.402, 4.098], [6.138, 3.383, 6.62], [3.376, 3.036, 2.427], [7.44, 1.167, 0.475], [6.854, 3.569, 2.229], [5.608, 6.132, 10.948], [0.092, 5.112, 5.803], [1.17, 10.09, 1.895], [0.909, 10.387, 9.805], [8.114, 5.463, 6.411], [5.346, 6.722, 6.172], [9.943, 7.935, 5.142], [9.008, 9.444, 1.798], [3.276, 0.228, 4.717], [7.015, 9.253, 8.115], [3.399, 8.551, 6.515]], "Ta": [[8.286, 10.41, 0.35], [3.454, 1.373, 8.728], [1.508, 2.828, 2.847], [9.434, 7.912, 3.292], [1.872, 1.0, 5.876], [1.914, 4.492, 5.604], [1.569, 6.247, 10.224], [10.511, 9.587, 5.979], [9.199, 5.69, 10.389], [1.957, 8.386, 1.743], [10.561, 0.156, 2.463], [0.194, 3.287, 8.487], [3.961, 7.074, 7.491], [5.109, 4.541, 9.808]], "Ti": [[8.013, 5.057, 2.98], [3.617, 1.584, 1.077], [0.658, 1.003, 10.398], [8.262, 0.395, 4.404], [4.153, 6.41, 1.028], [10.87, 8.81, 9.49], [4.897, 4.041, 3.481], [6.323, 5.187, 6.126], [6.598, 8.139, 9.509], [9.147, 1.315, 7.044], [0.426, 5.588, 2.286], [3.125, 9.211, 4.838]]}}, "structure_relaxed_by_dft": {"cubic_cell_side_angstrom": 10.936, "positions_angstrom": {"Ge": [[6.755, 2.789, 0.679], [5.025, 0.16, 3.733], [5.292, 2.067, 5.96], [6.479, 10.793, 7.708], [9.376, 4.478, 5.776]], "O": [[10.088, 0.596, 0.621], [4.514, 5.528, 2.565], [2.037, 2.671, 4.735], [0.075, 3.736, 2.03], [6.772, 9.365, 10.808], [2.085, 6.289, 1.383], [10.932, 8.955, 7.618], [0.092, 7.663, 2.302], [8.854, 3.939, 4.199], [8.171, 1.806, 5.597], [5.035, 0.295, 8.596], [9.692, 3.189, 7.0], [5.972, 0.393, 6.094], [6.793, 10.867, 3.506], [3.332, 5.185, 10.567], [4.16, 3.047, 8.929], [1.603, 4.82, 3.631], [9.057, 1.259, 3.004], [4.982, 2.738, 0.422], [10.838, 0.742, 6.217], [2.359, 8.059, 3.602], [6.9, 3.806, 10.156], [1.395, 3.081, 6.916], [8.757, 10.412, 6.181], [5.245, 2.009, 4.187], [10.324, 1.564, 8.967], [9.813, 9.974, 3.913], [10.888, 5.648, 0.423], [1.63, 1.736, 1.167], [2.431, 7.134, 8.84], [4.392, 0.401, 2.093], [7.78, 6.745, 9.549], [7.794, 0.877, 8.269], [10.426, 6.934, 9.428], [3.253, 0.654, 10.458], [9.289, 9.561, 9.883], [9.593, 4.131, 9.421], [1.151, 8.099, 10.85], [2.712, 5.769, 6.671], [3.685, 1.894, 6.63], [7.735, 7.047, 3.163], [2.161, 0.356, 7.582], [6.44, 4.91, 4.305], [0.717, 1.199, 3.557], [5.209, 5.398, 8.186], [1.343, 9.984, 5.297], [8.428, 5.283, 1.116], [4.895, 7.893, 8.963], [3.947, 4.295, 4.972], [1.658, 2.306, 9.413], [3.748, 8.19, 1.156], [1.107, 4.812, 9.026], [9.822, 5.931, 3.276], [4.762, 9.359, 4.075], [6.135, 3.385, 6.655], [3.39, 3.042, 2.424], [7.434, 1.186, 0.503], [6.806, 3.587, 2.241], [5.585, 6.026, 0.038], [0.087, 5.124, 5.813], [1.192, 10.083, 1.906], [0.947, 10.34, 9.801], [8.08, 5.475, 6.437], [5.333, 6.758, 6.167], [9.897, 7.913, 5.135], [8.955, 9.428, 1.772], [3.292, 0.22, 4.66], [6.985, 9.153, 7.956], [3.4, 8.581, 6.532]], "Ta": [[8.271, 10.394, 0.304], [3.445, 1.326, 8.681], [1.524, 2.841, 2.824], [9.382, 7.901, 3.288], [1.877, 0.994, 5.828], [1.913, 4.497, 5.596], [1.589, 6.193, 10.216], [10.493, 9.569, 5.946], [9.142, 5.652, 10.344], [1.943, 8.367, 1.746], [10.526, 0.159, 2.458], [0.198, 3.267, 8.456], [3.942, 7.081, 7.496], [5.1, 4.496, 9.781]], "Ti": [[7.979, 5.062, 2.991], [3.634, 1.597, 1.052], [0.673, 0.985, 10.37], [8.232, 0.437, 4.407], [4.141, 6.372, 1.063], [10.874, 8.752, 9.45], [4.905, 4.039, 3.518], [6.28, 5.202, 6.164], [6.599, 8.134, 9.419], [9.12, 1.3, 7.061], [0.394, 5.571, 2.277], [3.138, 9.159, 4.815]]}}, "run_times": ["melt and quench on the learned potential PET-MAD-S 1.6 (with VASP's single points, to correct its pressure), 6 runs (100 to 103 atoms): 11,080 to 25,436 s each on 4 vCPUs (AMD EPYC).", "r²SCAN+rVV10 relaxation in VASP, 6 runs (100 to 103 atoms): 853 to 4,012 s each on 16 vCPUs (AMD EPYC).", "r²SCAN response to a field in VASP, 4 runs (100 to 103 atoms): 2,383 to 2,990 s each on 16 vCPUs (AMD EPYC).", "r²SCAN+rVV10 force constants in VASP, 4 runs (100 to 103 atoms): 1,261 to 1,901 s each on 16 vCPUs (AMD EPYC, Intel Xeon).", "r²SCAN+rVV10 elastic constants in VASP, 6 runs (100 to 103 atoms): 1,668 to 4,410 s each on 16 vCPUs (AMD EPYC, Intel Xeon).", "HSE06 levels in VASP, 4 runs (100 to 103 atoms): 227 to 670 s each on 16 vCPUs (AMD EPYC).", "r²SCAN optical spectrum in VASP, 4 runs (100 to 103 atoms): 886 to 990 s each on 16 vCPUs (AMD EPYC)."]}